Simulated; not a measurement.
{"defect": "a vacancy of O", "passivant": "Cl", "place": "4.7 Å into the bixbyite In₂O₃ from interface 1, bixbyite In₂O₃(001) under amorphous Al₂O₃", "stack": "amorphous Al₂O₃ on bixbyite In₂O₃(001)", "series": ["the passivants of one O vacancy (at O83, a vacancy of O) in a stack of amorphous Al₂O₃ on bixbyite In₂O₃(001), by the passivant", "Cl at the O vacancy of bixbyite In₂O₃ in a stack of amorphous Al₂O₃ on bixbyite In₂O₃(001), by its depth at interface 1, bixbyite In₂O₃(001) under amorphous Al₂O₃"], "model": "The clean cell has 230 atoms and is 10.2 × 10.2 Å in the plane. It repeats 15 Å of bixbyite In₂O₃ and 12 Å of amorphous Al₂O₃, with no vacuum. The periodic stack has 15 Å of bixbyite In₂O₃(001), at its own lattice, and 12 Å of amorphous Al₂O₃, with two abrupt interfaces and no hydrogen. The glass was melted and quenched between the crystal's faces, with springs to keep the crystal whole, on the learned potential NEP89, and then annealed on the learned potential PET-MAD, while a restraint kept the layers from polarising along the normal. This one was chosen from 8 that r²SCAN relaxed, by their energies, gaps, built-in fields and odd coordinations. r²SCAN aged it by keeping whichever of 140 local disturbances lowered it, and relaxed its atoms and its period. It is one model of many possible local structures. The disorder of so small a cell leaves a built-in field of about 0.5 V/nm in the film, in HSE06, which shifts its levels with depth.", "method": "Plane-wave PAW DFT in our DFT code, with waves that fade out about a cutoff of 510 eV and end at 561, the one k-point (¼, ¼, ¼) and 0.01 eV of Gaussian smearing. The meta-GGA r²SCAN and the screened hybrid HSE06 each relaxed all the atoms, at a fixed lattice. The learned potential PET-MAD, which knows no charge, relaxed 46 starts of the bare defect and 44 with the passivant, and proposed their forms. Rough neutral single points, and then the relaxed states' orbitals, suggested which charges could be stable with the Fermi level between about -0.2 and 2.9 eV on HSE06's scale below. No charge past ±4 was tried, nor past ±2 in a cell that differs from the clean one only by an O atom or an added H. r²SCAN relaxed the likeliest forms, and any that were built by rule, with the charge +2, +1 or 0 when bare and +3, +2, +1 or 0 with the passivant. In each charge that the bare defect or the passivated one held, it also relaxed any new form among the lowest two that another learned potential found from those forms and 32 or more distortions. For the bare and the passivated defect that search had two rounds, whose starts and forms are counted together, repeats included. The second had more and other distortions, and handed up to twice as many forms to r²SCAN. HSE06 relaxed the lowest of them, and further starts. Each charge's lowest state was then solved again with a free spin and a search for lower electronic states. A charge counts only if it stays at the defect, and its periodic images are removed by this study's own solution of Komsa and Pasquarello's model for layered dielectrics. The single points are only of the charges that HSE06 holds. So small a cell can't show a shallow level. A layer's band edges are calculated apart, in the same functional on a k-mesh, and lined up by the potential at its inner atoms. They are the bulk material's, and lack a thin layer's confinement, though a monolayer's are those of the lone sheet. A crystal's have r²SCAN's shift from spin–orbit coupling, which nothing else has, and a glass's lie in the tails of its bands. No energy has vibrations or temperature.", "known_errors": "Against 10 measured activation energies of H₂'s reaction with dangling bonds and of the H's loss, with zero-point terms, HSE06 was 0.35 eV off on average (16% of their size). That missed our marks, but beat predicting no change between like cases. The others' mean misses were: HISS 0.36 eV (17%), r²SCAN 0.39 eV (18%). At the Si and Ge of a channel, its barriers counted from H₂ in the gas were on average 0.33 eV too low (21%), and its energies to free an H atom 0.48 eV too high (18%). Some of the measured barriers count from H₂ dissolved in the oxide, which could move that first error by 0.1 eV (6%) either way. Those are all in Si, SiGe, SiC or SiO₂, and no other material's, passivant's or step's energy was checked. r²SCAN's anharmonic X–H stretches were on average 2.6% from 12 measured ones, some of them on free surfaces. That failed our check, as it did no better between like cases than predicting no change. Against 10 measured levels of dangling bonds at Si and SiC under SiO₂, HSE06 was 0.58 eV off on average (28% of the gap). That failed our check, as it did no better between like cases than predicting no change. On Si its +1/0 levels were on average 0.31 eV too low (28%), and its 0/−1 levels 0.13 eV too high (12%). On SiC those of a C adatom over a second-layer C, which may not be the measured centre, were 2.01 eV too high (62%). Against 46 measured levels of main-group defects in bulk crystals, placed in the middle of such stacks' channels, HSE06 gave a value for 43, and was 0.13 eV off on average (7% of the gap). That missed our marks, but beat predicting no change between like cases. Against 24 measured levels of transition metals placed likewise, HSE06 was 0.18 eV off on average (13% of the gap). That passed our check. Against 9 measured levels in insulators, which are less surely assigned, HSE06 gave a value for 7, and was 0.54 eV off on average (8% of the insulator's calculated gap), mostly too low. That missed our marks, but beat predicting no change between like cases. Against 36 measured valence offsets at insulators, HSE06 was 0.73 eV off on average (36% of their size), mostly too low. That missed our marks, but beat predicting no change between like cases. HSE06's isotropic hyperfine couplings were a median of 22% from 9 measured ones. That missed our marks, but beat predicting no change between like cases. A 4×4 k-mesh moved r²SCAN's formation energies of seven defects by up to 0.03 eV (about 1%) in a stack on Si that is 12 Å wide, and a Si vacancy's by 0.18 eV (about 5%) in one of 11 Å. The search for forms had one round unless the method says two, and it can miss a lower one, above all in a glass. After one round, a harder search put some charge over 0.1 eV lower in r²SCAN in 18 of 70 random defects, by 0.55 eV on average (19% of those formation energies) and up to 1.3. After two, a third round did so in 8 of 50 others, by 0.47 eV on average (23% of those formation energies) and up to 1.0. A state with fewer than two unpaired electrons had our DFT code's light search for lower electronic states, and its standard one lowered none of 180 such states. In 139 defects, VASP's r²SCAN levels on the same structures differed by 0.02 eV on average (0.8% of the first layer's HSE06 gap). In 73 cases drawn at random, a wider search from another seed found a passivated form over 0.1 eV lower in r²SCAN for 21, by up to 3.44 eV (74% of its binding energy). In 69 cases, VASP's r²SCAN binding energy on the same structures differed by 0.03 eV on average (0.5%).", "notes": ["Bare: At a level outside the gap of bixbyite In₂O₃, one of the two charges would in time give its carrier to those bands. It stays at the defect here, since this thin cell's gap is wider or its own atoms hold it.", "With the passivant: Other charges were tried only in r²SCAN, which gave none that HSE06 took up. This cell can't show a shallow level."], "conventions": "Edges, levels and orbitals count from each functional's own valence edge of bixbyite In₂O₃, where that layer comes nearest to the bare defect. A built-in field makes that edge vary with depth, which moves any energy that changes the charge. A binding energy is what it takes to remove the passivant, and a reaction energy is negative where passivation gives energy off. An energy at an edge or at mid-gap has the Fermi level there in bixbyite In₂O₃, and each defect in its lowest held charge. Atoms keep their numbers in the clean stack, added ones follow those, and z runs across the layers. Each near atom is at its periodic image nearest the defect, so a bond may cross the cell's edge. An IAO charge is an atom's charge in our DFT code's intrinsic atomic orbitals.", "band_edges_eV": {"HSE06": {"bixbyite In₂O₃": {"valence": 0.0, "conduction": 2.6}, "amorphous Al₂O₃": {"valence": -0.12, "conduction": 5.31}}, "HISS": {"bixbyite In₂O₃": {"valence": 0.0, "conduction": 3.55}, "amorphous Al₂O₃": {"valence": -0.21, "conduction": 6.3}}, "TASK": {"bixbyite In₂O₃": {"valence": 0.0, "conduction": 2.67}, "amorphous Al₂O₃": {"valence": -0.08, "conduction": 6.04}}, "r²SCAN": {"bixbyite In₂O₃": {"valence": 0.0, "conduction": 1.67}, "amorphous Al₂O₃": {"valence": -0.01, "conduction": 4.36}}, "G₀W₀ from HSE06, in the bulk crystal, on HSE06's scale, with no like correction to the defect's levels": {"known_error": "G₀W₀'s edges aren't shown to be better than the hybrids'. It has no vertex terms or vibrations, its gap of Si is 1.41 eV, or 26% over the 1.12 measured at room temperature, and a start from r²SCAN made seven crystals' gaps 6 to 15% narrower.", "bixbyite In₂O₃": {"valence": -0.86, "conduction": 2.54}}}, "binding_energy_eV": {"against a free Cl atom": {"with both in charge +1": {"HSE06": 2.63, "HISS": 2.96, "r²SCAN": 2.82}, "at the valence edge": {"HSE06": 0.03, "HISS": -0.35, "r²SCAN": 1.08}, "at mid-gap": {"HSE06": 1.33, "HISS": 1.43, "r²SCAN": 1.91}, "at the conduction edge": {"HSE06": 2.63, "HISS": 2.8, "r²SCAN": 2.74}}}, "reaction_energy_at_mid-gap_eV": {"exchanging atoms with Cl₂ molecules": {"HSE06": -0.02, "HISS": -0.22, "r²SCAN": -0.61}, "from HCl, giving off 1/2 H₂": {"HSE06": 0.96, "HISS": 0.8, "r²SCAN": 0.35}}, "effect on the gap of bixbyite In₂O₃": {"bare, it has a deep level in the gap; with the passivant, it has the charge +1 across the gap, as a fixed charge or an ionised donor": ["HSE06", "HISS"], "bare, it has the charge +2 across the gap, as a fixed charge or an ionised donor; with the passivant, it has the charge +1 across the gap, as a fixed charge or an ionised donor": ["r²SCAN"]}, "lowest_held_charges_as_the_Fermi_level_rises_through_that_gap": {"bare": {"HSE06": ["+2", "+1"], "HISS": ["+2", "+1", "0"], "TASK": ["+2", "+1", "0"], "r²SCAN": ["+2"]}, "passivated": {"HSE06": ["+1"], "HISS": ["+1"], "r²SCAN": ["+1"]}}, "charge_transition_levels_eV": {"bare": {"+2/+1": {"HSE06": 2.6, "HISS": 3.31, "TASK": 2.1, "r²SCAN": 1.75}, "+1/0": {"HSE06": 2.71, "HISS": 3.39, "TASK": 2.22, "r²SCAN": 1.93}}, "passivated": "No deep level was found."}, "agreement_of_the_functionals": {"spread_of_the_binding_energy_at_mid-gap": "0.58 eV, or 44% of HSE06's binding energy", "all_give_the_reaction_with_the_elements_one_sign": true, "all_give_one_effect_on_the_gap": false}, "bare_at_mid-gap_in_HSE06": [{"charge": "+2", "net_spin_moment_mu_B": 0, "atoms": [{"atom": "In34", "bonds_angstrom": {"O88": 2.04, "O68": 2.088, "O104": 2.097, "O71": 2.22, "O97": 2.245}, "iao_charge": 1.2, "iao_charge_in_the_clean_stack": 1.23}, {"atom": "In39", "bonds_angstrom": {"O102": 2.12, "O100": 2.123, "O66": 2.127, "O87": 2.132, "O70": 2.141}, "iao_charge": 1.22, "iao_charge_in_the_clean_stack": 1.23}, {"atom": "In32", "bonds_angstrom": {"O52": 2.04, "O49": 2.102, "O66": 2.132, "O68": 2.139, "O81": 2.213}, "iao_charge": 1.21, "iao_charge_in_the_clean_stack": 1.22}, {"atom": "In29", "bonds_angstrom": {"O65": 2.084, "O55": 2.088, "O60": 2.091, "O49": 2.147, "O70": 2.182}, "iao_charge": 1.22, "iao_charge_in_the_clean_stack": 1.23}, {"atom": "Al156", "bonds_angstrom": {"O171": 1.787, "O117": 1.791, "O199": 1.792, "O180": 1.824}, "bond_angles_degrees": [87.7, 91.3, 102.1, 104.1, 105.1, 158.3], "iao_charge": 1.34, "iao_charge_in_the_clean_stack": 1.31}, {"atom": "O206", "bonds_angstrom": {"Al143": 1.853, "In46": 2.057, "In48": 2.177}, "bond_angles_degrees": [101.8, 103.6, 122.6], "iao_charge": -0.83, "iao_charge_in_the_clean_stack": -0.82}], "distances_across_the_defect_angstrom": {"In39–In32": 3.58, "In34–In32": 3.68, "In32–In29": 3.68, "In39–In29": 3.74, "In34–In39": 4.21, "In34–In29": 4.33}, "broken_bonds_angstrom": {"Al156–O206": 2.56}, "largest_move_of_a_host_atom_angstrom": {"within 5 Å": 0.28, "beyond": 0.24}, "localised_orbitals": [{"eV": 2.74, "spin": "both", "filling": 0.0, "share_on_the_near_atoms": 0.43, "largest_shares": {"In39": 0.05, "In34": 0.04, "In32": 0.04, "In29": 0.04}}], "included_correction_for_periodic_images_eV": 0.22}], "passivated_in_HSE06": [{"charge": "+1", "net_spin_moment_mu_B": 0, "atoms": [{"atom": "Cl231", "bonds_angstrom": {"In34": 2.428, "In39": 2.496, "In29": 2.525, "In32": 2.605}, "bond_angles_degrees": [89.1, 91.6, 95.7, 96.5, 128.5, 134.3], "iao_charge": -0.06}], "new_bonds_angstrom": {"In29–Cl231": 2.53, "In32–Cl231": 2.6, "In34–Cl231": 2.43, "In39–Cl231": 2.5}, "largest_move_of_a_host_atom_angstrom": {"within 5 Å": 0.38, "beyond": 0.11}, "included_correction_for_periodic_images_eV": 0.05, "near_atoms_angstrom": {"Cl231": [0.0, 0.0, 0.0], "In34": [1.0, 1.96, 1.03], "In39": [-1.86, -1.42, 0.86], "In29": [0.61, -1.48, -1.96], "In32": [-1.73, 1.32, -1.44], "O88": [2.03, 0.24, 1.79], "O70": [-0.73, -2.68, -0.56], "O68": [-0.32, 2.81, -0.52], "O49": [-0.69, 0.1, -2.88], "O66": [-2.98, -0.29, -0.59], "O102": [-0.36, -2.19, 2.2], "O65": [2.08, -2.24, -0.66], "O100": [-2.65, 0.12, 2.19], "O97": [-0.67, 2.47, 2.41], "O71": [2.49, 2.47, -0.49], "O55": [2.08, -0.31, -2.89], "In35": [0.89, -3.43, 0.81]}}], "charges_tried_and_not_held_with_the_passivant": {"r²SCAN": {"+3": "the charge or a change of bonds went elsewhere in the stack", "+2": "the charge or a change of bonds went elsewhere in the stack", "0": "an electron lay in the stack's own empty states, wholly or in part"}}, "run_times": ["r²SCAN relaxation in our DFT code, 17 runs (229 to 230 atoms): 56 to 462 s each on 16 vCPUs (AMD EPYC, Intel Xeon, Intel Xeon 6975P-C).", "search of the defect's forms with the learned potential PET-MAD, 4 runs (229 to 230 atoms): 124 to 153 s each on 16 vCPUs (AMD EPYC, Intel Xeon).", "r²SCAN single point with a search for lower states in our DFT code, 5 runs (229 to 230 atoms): 100 to 298 s each on 16 vCPUs (AMD EPYC, Intel Xeon).", "r²SCAN rough single points on the proposed forms in our DFT code, 5 runs (229 to 230 atoms): 18 to 72 s each on 16 vCPUs (AMD EPYC, Intel Xeon).", "relaxations with a learned potential, and not DFT, 8 runs (229 to 230 atoms): 6 to 10 s each on one shared H100.", "HSE06 relaxation in our DFT code, 5 runs (229 to 230 atoms): 177 to 329 s each on 16 vCPUs (AMD EPYC, Intel Xeon).", "HSE06 single point with a search for lower states in our DFT code, 5 runs (229 to 230 atoms): 371 to 730 s each on 32 vCPUs (AMD EPYC, AMD EPYC 9755).", "HISS single point with a search for lower states in our DFT code, 5 runs (229 to 230 atoms): 462 to 928 s each on 32 vCPUs (AMD EPYC, Intel Xeon).", "TASK single point with a search for lower states in our DFT code, 4 runs (229 to 230 atoms): 94 to 167 s each on 16 vCPUs (AMD EPYC)."]}